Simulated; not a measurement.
{"formula": "C10H10ClCrNO3", "space_group": "P-1", "property": "refractive index and optical absorption", "method": {"name": "r²SCAN+rVV10 by independent particles, moved to HSE06's gap, without excitons, local fields, phonons or spin–orbit coupling", "program": "dft", "known_error": "In our tests on three crystals of molecules or rare-gas atoms the refractive index was 6 to 9% too high, partly because their relaxed cells are denser than the measured ones."}, "notes": ["The onsets rest on HSE06's gap, which is too narrow in such crystals, and leave out excitons, which lower a real edge and so take back much of that error, or reverse it. In our two tests, that gap lay 0.3 and 0.4 eV above the measured edge of absorption.", "Coordinates of k are in the reciprocal axes of the conventional cell.", "The remaining notes are on the crystal's structure and ground state.", "In a crystal of molecules, the gap in r²SCAN+rVV10 was typically 35 to 45% narrower than by G₀W₀ in our tests."], "values": {"refractive_index_at_long_wavelengths": 1.9, "electronic_permittivity": 3.6, "refractive_index_at_589_nm": 1.98, "refractive_index_at_589_nm_by_polarisation": {"at 41° from b": 1.69, "at 38° from a": 2.01, "at 13° from c": 2.22}, "birefringence_at_long_wavelengths": 0.448, "birefringence_at_589_nm": 0.527, "abbe_number": 13, "onset_of_direct_absorption_at_1_per_μm_eV": 3.3, "onset_above_band_gap_eV": 0.03, "onset_of_direct_absorption_at_10_per_μm_eV": 3.83, "direct_absorption_at_589_nm_per_μm": 0, "efficiency_of_an_ideal_solar_cell_0.5_μm_thick_by_direct_absorption_percent": 2.0}, "structure": {"cell": {"a": 6.54, "b": 7.843, "c": 11.403, "alpha": 106.2, "beta": 100.4, "gamma": 93.04}, "sites": [["N", "2i", 0.2055, 0.1421, 0.1578], ["H", "2i", 0.0553, 0.7035, 0.0625], ["H", "2i", 0.0867, 0.1679, 0.541], ["H", "2i", 0.1522, 0.634, 0.369], ["H", "2i", 0.2546, 0.1317, 0.9836], ["H", "2i", 0.271, 0.609, 0.9004], ["H", "2i", 0.2921, 0.076, 0.3774], ["H", "2i", 0.3295, 0.594, 0.6876], ["H", "2i", 0.3335, 0.0702, 0.1683], ["H", "2i", 0.3738, 0.7675, 0.4692], ["H", "2i", 0.3344, 0.5391, 0.4611], ["Cr", "2i", 0.393, 0.1805, 0.7689], ["C", "2i", 0.018, 0.7314, 0.9739], ["C", "2i", 0.0408, 0.1989, 0.4537], ["C", "2i", 0.0822, 0.7177, 0.7691], ["C", "2i", 0.0956, 0.1892, 0.2508], ["C", "2i", 0.1357, 0.6798, 0.8839], ["C", "2i", 0.1366, 0.7075, 0.5624], ["C", "2i", 0.1547, 0.1779, 0.0497], ["C", "2i", 0.1564, 0.1475, 0.3631], ["C", "2i", 0.1954, 0.6671, 0.6728], ["C", "2i", 0.2555, 0.6579, 0.4598], ["O", "2i", 0.1602, 0.2257, 0.7758], ["O", "2i", 0.4122, 0.0832, 0.6297], ["O", "2i", 0.4732, 0.0622, 0.8605], ["Cl", "2i", 0.4039, 0.5692, 0.1668]], "relaxed_in": "r²SCAN+rVV10", "starting_structure": "a measured one from the Crystallography Open Database"}, "ground_state": {"method": "r²SCAN+rVV10", "program": "dft", "energy_above_hull_meV_per_atom": 261, "magnetic_order": "none"}, "notes_on_the_results": {"notes": ["Every transition is moved up by 0.80 eV, which makes the least direct gap 3.30 eV, as in HSE06. The band gap in HSE06 is 3.27 eV, and without phonons nothing is absorbed between the two.", "The transition across r²SCAN+rVV10's least direct gap, at the zone-boundary point k = (0, 0, 0.5), is weak: its Kane energy 2|p|²/m is 0.02 eV, as a mean over polarisations. That is summed over the 2 transitions within about 0.03 eV of the lowest. The first transition at that point whose mean Kane energy is 1 eV or more lies 1.15 eV higher.", "The polarisations' onsets lie close together: their spread, from where one reaches 1 per μm to where all do, is 0.05 eV.", "Up to 10 eV, the mean ε₂, smoothed by 0.1 eV, has 7 peaks, of which the lowest in energy and the most prominent are 0.60 at 3.5 eV, 6.3 at 4.5 eV, 5.1 at 5.4 eV and 2.7 at 7.6 eV.", "The remaining notes are on the crystal's structure and ground state.", "Its volume ends 7% smaller than in the measured structure from which it began. The calculation leaves out thermal and zero-point expansion."]}, "run_times": {"this_property": ["HSE06 single point with band energies (52 atoms, 24 k-points, bands at 4 k-points): 50 s on 32 vCPUs (Intel Xeon).", "r²SCAN+rVV10 single point with independent-particle optics (52 atoms, 36 k-points, 18-point k-mesh for the optics, 234 bands, k·p interpolation between the k-points): 24 s on 16 vCPUs (AMD EPYC).", "r²SCAN+rVV10 single point with independent-particle optics (52 atoms, 36 k-points, 1 k-point for the optics, 79 empty bands): 62 s on 16 vCPUs (Intel Xeon).", "Together these used 50 vCPU-minutes."]}}